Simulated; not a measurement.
{"formula": "C10H32CuN2O14P4", "space_group": "P-1", "property": "electric field gradients and quadrupole couplings", "method": {"name": "r²SCAN+rVV10", "program": "dft", "known_error": "In our tests on 74 crystals, none a known magnet or with a U, 83 quadrupole couplings lay typically 10% from the measured ones, but small ones can be far off, and in four salts with nearly degenerate d orbitals Fe's Mössbauer splittings were mostly 1.6 to 3 times too large."}, "notes": ["The gradients are for atoms at rest. Vzz is the tensor's principal value of largest size. A coupling is the size of eQVzz/h, for the isotope's tabulated quadrupole moment Q (Stone, IAEA, INDC(NDS)-0833, 2021). A site's number counts its element's sites in the structure's order.", "The gradients are those of the magnetic state, whose order, uneven filling of the orbitals or slight distortion can give a site a gradient or an asymmetry that the structure's symmetry forbids. Where it makes a site's atoms differ, the largest is given. An NQR line leaves out the hyperfine field of that order, which would split it.", "Our tests had no ²H, and no ¹⁴N in a molecule. Where water or a CH₃, NH₃ or NH₄ group turns, a measured coupling is an average, and can be far smaller.", "The remaining notes are on the crystal's structure and ground state.", "r²SCAN binds monovalent Cu in oxides too weakly against divalent Cu and the metal, by about 0.1 eV for each Cu atom in our test against measurement. So it makes Cu₂O unstable against CuO and Cu, though the real one is stable.", "Without a U, the gap in r²SCAN+rVV10 of a compound with moments on an open d shell can be several times too narrow.", "r²SCAN+rVV10 can choose the wrong magnetic order, or give one to a crystal that really has none."], "caution": "Some of these results are doubtful; see the notes after them.", "values": {"sites": {"N": {"Vzz_1e21_V_per_m2": 2.81, "asymmetry": 0.1, "isotope": "14N", "quadrupole_coupling_size_MHz": 1.39, "highest_NQR_line_MHz": 1.08}, "H1": {"Vzz_1e21_V_per_m2": 2.73, "asymmetry": 0.03, "isotope": "2H", "quadrupole_coupling_size_MHz": 0.188, "highest_NQR_line_MHz": 0.143}, "H2": {"Vzz_1e21_V_per_m2": 2.7, "asymmetry": 0.06, "isotope": "2H", "quadrupole_coupling_size_MHz": 0.187, "highest_NQR_line_MHz": 0.143}, "H3": {"Vzz_1e21_V_per_m2": 2.2, "asymmetry": 0.13, "isotope": "2H", "quadrupole_coupling_size_MHz": 0.152, "highest_NQR_line_MHz": 0.119}, "H4": {"Vzz_1e21_V_per_m2": 2.32, "asymmetry": 0.13, "isotope": "2H", "quadrupole_coupling_size_MHz": 0.16, "highest_NQR_line_MHz": 0.126}, "H5": {"Vzz_1e21_V_per_m2": 2.74, "asymmetry": 0.03, "isotope": "2H", "quadrupole_coupling_size_MHz": 0.189, "highest_NQR_line_MHz": 0.143}, "H6": {"Vzz_1e21_V_per_m2": 2.81, "asymmetry": 0.02, "isotope": "2H", "quadrupole_coupling_size_MHz": 0.194, "highest_NQR_line_MHz": 0.147}, "H7": {"Vzz_1e21_V_per_m2": 2.7, "asymmetry": 0.04, "isotope": "2H", "quadrupole_coupling_size_MHz": 0.187, "highest_NQR_line_MHz": 0.142}, "H8": {"Vzz_1e21_V_per_m2": 2.74, "asymmetry": 0.04, "isotope": "2H", "quadrupole_coupling_size_MHz": 0.189, "highest_NQR_line_MHz": 0.144}, "H9": {"Vzz_1e21_V_per_m2": 2.63, "asymmetry": 0.05, "isotope": "2H", "quadrupole_coupling_size_MHz": 0.182, "highest_NQR_line_MHz": 0.139}, "H10": {"Vzz_1e21_V_per_m2": 4.27, "asymmetry": 0.11, "isotope": "2H", "quadrupole_coupling_size_MHz": 0.295, "highest_NQR_line_MHz": 0.229}, "H11": {"Vzz_1e21_V_per_m2": 2.51, "asymmetry": 0.03, "isotope": "2H", "quadrupole_coupling_size_MHz": 0.173, "highest_NQR_line_MHz": 0.131}, "H12": {"Vzz_1e21_V_per_m2": 2.67, "asymmetry": 0.05, "isotope": "2H", "quadrupole_coupling_size_MHz": 0.185, "highest_NQR_line_MHz": 0.141}, "H13": {"Vzz_1e21_V_per_m2": 2.47, "asymmetry": 0.04, "isotope": "2H", "quadrupole_coupling_size_MHz": 0.171, "highest_NQR_line_MHz": 0.13}, "H14": {"Vzz_1e21_V_per_m2": 2.69, "asymmetry": 0.04, "isotope": "2H", "quadrupole_coupling_size_MHz": 0.186, "highest_NQR_line_MHz": 0.141}, "H15": {"Vzz_1e21_V_per_m2": 3.41, "asymmetry": 0.13, "isotope": "2H", "quadrupole_coupling_size_MHz": 0.236, "highest_NQR_line_MHz": 0.184}, "H16": {"Vzz_1e21_V_per_m2": 2.8, "asymmetry": 0.03, "isotope": "2H", "quadrupole_coupling_size_MHz": 0.194, "highest_NQR_line_MHz": 0.147}, "Cu": {"Vzz_1e21_V_per_m2": -14.8, "asymmetry": 0.05, "Vzz_axis": "at 89° to its shortest bond (to O)", "isotope": "63Cu", "quadrupole_coupling_size_MHz": 78.9, "highest_NQR_line_MHz": 39.5}, "C1": {"Vzz_1e21_V_per_m2": 1.46, "asymmetry": 0.46}, "C2": {"Vzz_1e21_V_per_m2": 3.6, "asymmetry": 0.12}, "C3": {"Vzz_1e21_V_per_m2": -0.45, "asymmetry": 0.89}, "C4": {"Vzz_1e21_V_per_m2": 0.65, "asymmetry": 0.62}, "C5": {"Vzz_1e21_V_per_m2": 0.57, "asymmetry": 0.68}, "P1": {"Vzz_1e21_V_per_m2": 2.8, "asymmetry": 0.74}, "P2": {"Vzz_1e21_V_per_m2": 2.78, "asymmetry": 0.82}, "O1": {"Vzz_1e21_V_per_m2": 9.39, "asymmetry": 0.31, "isotope": "17O", "quadrupole_coupling_size_MHz": 5.81, "highest_NQR_line_MHz": 1.71}, "O2": {"Vzz_1e21_V_per_m2": 8.32, "asymmetry": 0.48, "isotope": "17O", "quadrupole_coupling_size_MHz": 5.15, "highest_NQR_line_MHz": 1.48}, "O3": {"Vzz_1e21_V_per_m2": 7.89, "asymmetry": 0.3, "isotope": "17O", "quadrupole_coupling_size_MHz": 4.89, "highest_NQR_line_MHz": 1.44}, "O4": {"Vzz_1e21_V_per_m2": 7.88, "asymmetry": 0.27, "isotope": "17O", "quadrupole_coupling_size_MHz": 4.88, "highest_NQR_line_MHz": 1.44}, "O5": {"Vzz_1e21_V_per_m2": 11.0, "asymmetry": 0.67, "isotope": "17O", "quadrupole_coupling_size_MHz": 6.83, "highest_NQR_line_MHz": 1.91}, "O6": {"Vzz_1e21_V_per_m2": 10.9, "asymmetry": 0.71, "isotope": "17O", "quadrupole_coupling_size_MHz": 6.75, "highest_NQR_line_MHz": 1.87}, "O7": {"Vzz_1e21_V_per_m2": -14.0, "asymmetry": 0.82, "isotope": "17O", "quadrupole_coupling_size_MHz": 8.64, "highest_NQR_line_MHz": 2.36}}}, "structure": {"cell": {"a": 5.522, "b": 9.95, "c": 10.487, "alpha": 67.74, "beta": 85.84, "gamma": 87.91}, "sites": [["N", "2i", 0.4609, 0.1561, 0.1745], ["H", "2i", 0.0094, 0.3607, 0.4876], ["H", "2i", 0.0088, 0.3554, 0.2607], ["H", "2i", 0.1847, 0.9205, 0.4772], ["H", "2i", 0.2306, 0.5172, 0.9501], ["H", "2i", 0.2314, 0.4898, 0.3974], ["H", "2i", 0.2659, 0.4215, 0.6505], ["H", "2i", 0.2621, 0.1654, 0.4574], ["H", "2i", 0.2821, 0.2364, 0.6748], ["H", "2i", 0.293, 0.4232, 0.1811], ["H", "2i", 0.3287, 0.8344, 0.2142], ["H", "2i", 0.4246, 0.7664, 0.8966], ["H", "2i", 0.4561, 0.8755, 0.733], ["H", "2i", 0.4628, 0.0655, 0.1478], ["H", "2i", 0.5032, 0.285, 0.3812], ["H", "2i", 0.4496, 0.1441, 0.8909], ["H", "2i", 0.523, 0.3537, 0.5824], ["Cu", "1a", 0, 0, 0], ["C", "2i", 0.1998, 0.3251, 0.2518], ["C", "2i", 0.2073, 0.2111, 0.1862], ["C", "2i", 0.206, 0.3763, 0.4672], ["C", "2i", 0.3048, 0.2786, 0.393], ["C", "2i", 0.3256, 0.3457, 0.6014], ["P", "2i", 0.0104, 0.0529, 0.2853], ["P", "2i", 0.1001, 0.2953, 0.0107], ["O", "2i", 0.0928, 0.9981, 0.8182], ["O", "2i", 0.151, 0.1884, 0.9399], ["O", "2i", 0.1589, 0.6573, 0.9752], ["O", "2i", 0.1824, 0.9032, 0.6284], ["O", "2i", 0.1868, 0.9327, 0.376], ["O", "2i", 0.2754, 0.4255, 0.9329], ["O", "2i", 0.3907, 0.8965, 0.1231]], "relaxed_in": "r²SCAN+rVV10", "starting_structure": "a measured one from the Crystallography Open Database"}, "ground_state": {"method": "r²SCAN+rVV10", "program": "dft", "energy_above_hull_meV_per_atom": 82, "magnetic_order": "ferromagnetic", "kind_of_order_is_decided_in_this_method": false}, "notes_on_the_results": {"notes": ["By Löwdin's projections, Cu's d orbitals hold 9.23 electrons, and dxy + dx²−y² − (dxz + dyz)/2 − dz² is −0.67, with z along the axis of Vzz. These counts move charge from anions to cations, so they compare only between sites with like neighbours, and to about 0.03 electron. A positive imbalance makes Vzz more positive, but uneven p orbitals, which aren't counted, often outweigh it.", "Where the asymmetry is near 1, Vzz's sign and axis say little.", "The remaining notes are on the crystal's structure and ground state.", "The magnetic order is undecided, since the lowest states are too close to rank with confidence."]}, "run_times": {"this_property": ["r²SCAN+rVV10 single point with electric field gradients (63 atoms, 96 k-points, spin-polarised): 1.9 min on 16 vCPUs (AMD EPYC).", "r²SCAN+rVV10 single point (63 atoms, 96 k-points, spin-polarised): 2.1 min on 16 vCPUs (AMD EPYC).", "Together these used 64 vCPU-minutes."]}}